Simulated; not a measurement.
{"formula": "Li2CaGeO4", "space_group": "I-42m", "property": "dielectric response", "method": {"name": "r²SCAN perturbation theory, at 0 K", "program": "dft", "known_error": "In our tests against measurements, in r²SCAN, electronic permittivities of main-group and closed-shell compounds were typically 4% too high (65 crystals), and static ones under 20 were 4% off (85, mostly measured at room temperature)."}, "notes": ["The indices and the reflectance, at normal incidence, hold well below the gap and above the vibrations, and the polarisability is by Clausius and Mossotti's relation. A single permittivity is a mean over directions, and the single index and the reflectance follow from the mean electronic permittivity. The principal indices are listed lowest first, and the birefringence is their spread.", "Tensors have x along a and y in the plane of a and b, and a Born tensor is that of the atom at its site's listed position, with a row for each direction of the field.", "The listed frequencies are harmonic, at Γ and transverse, with each degenerate set given once. Stability away from Γ wasn't calculated.", "The static permittivity is for a cell that keeps its shape, so it leaves out any part from a piezoelectric strain.", "The remaining notes are on the crystal's structure and ground state.", "The gap in r²SCAN is typically 20 to 30% too narrow, by our tests."], "structure": {"cell": {"a": 5.124, "c": 6.583}, "sites": [["Li", "4d", 0, 0.5, 0.25], ["Ca", "2a", 0, 0, 0], ["Ge", "2b", 0, 0, 0.5], ["O", "8i", 0.2019, 0.2019, 0.3508]], "relaxed_in": "r²SCAN", "starting_structure": "a measured one from the Crystallography Open Database"}, "values": {"static_permittivity": 9.51, "electronic_permittivity": 3.12, "ionic_permittivity": 6.38, "refractive_index": 1.77, "principal_refractive_indices": [1.764, 1.764, 1.775], "birefringence": 0.012, "reflectance_below_the_gap": 0.077, "electronic_polarisability_Å3_per_formula_unit": 8.55, "static_permittivity_tensor": [[8.2, 0, 0], [0, 8.2, 0], [0, 0, 12.1]], "electronic_permittivity_tensor": [[3.11, 0, 0], [0, 3.11, 0], [0, 0, 3.15]], "born_charges_e": [{"site": "Li", "mean": 1.0, "tensor": [[1.05, 0.09, 0], [-0.09, 1.05, 0], [0, 0, 0.91]]}, {"site": "Ca", "mean": 2.42, "tensor": [[2.41, 0, 0], [0, 2.41, 0], [0, 0, 2.44]]}, {"site": "Ge", "mean": 3.09, "tensor": [[3.11, 0, 0], [0, 3.11, 0], [0, 0, 3.05]]}, {"site": "O", "mean": -1.88, "tensor": [[-1.91, -0.38, 0.1], [-0.38, -1.91, 0.1], [0.17, 0.17, -1.83]]}], "infrared_active_frequencies_cm-1": [185, 239, 281, 363, 369, 373, 480, 499, 710, 720], "permittivity_that_each_adds": [1.95, 1.43, 0.18, 0.43, 0.07, 0.84, 0.03, 0.95, 0.13, 0.36], "other_optical_frequencies_cm-1": [317, 369, 393, 415, 732], "highest_polar_longitudinal_frequency_cm-1": 819}, "ground_state": {"method": "r²SCAN", "program": "dft", "energy_above_hull_meV_per_atom": 0, "magnetic_order": "none"}, "notes_on_the_results": {"notes": ["Of the 6.38 that the ions add to the mean permittivity, 1.95 comes from the vibration at 185 cm⁻¹ (kinetic energy 76% Ca and 15% O), 1.43 from that at 239 cm⁻¹ (77% Ca and 15% Ge) and 0.95 from that at 499 cm⁻¹ (76% Li and 23% O). The polar vibrations' mean frequency, weighted by what each adds and taken over inverse squares, is 254 cm⁻¹.", "The lowest optical vibration's kinetic energy is 76% Ca and 15% O, and the highest one's 100% O."]}, "run_times": {"this_property": ["r²SCAN DFPT Γ-point phonons, permittivity and Born charges with their ground state (8 atoms, 5×5×5 k-mesh, further k-points of its own for the field's response): 22 s on 4 vCPUs (AMD EPYC)."]}}